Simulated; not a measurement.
{"formula": "RhZn3", "space_group": "I4/mmm", "property": "relaxed structure and formation energy", "method": {"name": "r²SCAN", "program": "dft", "known_error": "On alloys and other crystals with few anions or none in our tests, it missed measured formation enthalpies by 0.05 eV per atom and volumes by 1.5% on average. Its competing phases and elements may have used any of our builds. Put on one zero, their energies agreed within 0.13 meV per atom in nine of ten, but about one magnetic run in fifty ended in another state."}, "notes": ["A learned potential took the relaxation's first steps, and DFT finished it. No distortion of lower symmetry was looked for, except any that an order of spins or orbitals brings, so the crystal may be unstable against one.", "The hull is built from a list of measured and predicted phases of these elements, in the same method. Most of those were relaxed by a learned potential and then loosely by DFT, which in a few left the potential's cell as it was.", "In our tests the cohesive energies of 22 transition metals missed by 0.4 eV per atom on average, and a compound carries its elements' errors in proportion.", "The states at the Fermi level are averaged over about 0.1 eV.", "A label such as Zn1 counts that element's sites, in the structure's order.", "The formation energy is relative to fcc Rh and hcp Zn."], "values": {"formation_energy_eV_per_atom": -0.385, "energy_above_hull_meV_per_atom": 0, "cohesive_energy_eV_per_atom": 2.85, "band_gap_eV": 0.0, "states_at_fermi_level_per_eV_per_atom": 0.33, "unenhanced_sommerfeld_coefficient_mJ_per_K2_per_mol_of_atoms": 0.77, "density_g_per_cm3": 9.24, "volume_Å3_per_atom": 13.43, "magnetic_order": "none", "dimensions_of_bonding": 3, "is_polar": false, "nearest_neighbours_Å": {"Rh–Zn": 2.64, "Zn–Zn": 2.64}, "neighbours": {"Rh": "12 Zn (8 at 2.64 and 4 at 2.73 Å) [cuboctahedron]", "Zn1": "4 Rh at 2.64 Å and 8 Zn (4 at 2.64 and 4 at 2.71 Å) [cuboctahedron]", "Zn2": "8 Zn (4 at 2.64 and 4 at 2.66 Å) and 4 Rh at 2.73 Å [cuboctahedron]", "Zn3": "4 Rh at 2.64 Å and 8 Zn (4 at 2.66 and 4 at 2.71 Å) [cuboctahedron]"}, "shortest_distances_of_other_pairs_Å": {"Rh–Rh": 3.73}, "lowest_mixture_of_other_formulas": [{"formula": "Rh2Zn5", "space_group": "Pbam", "share_of_atoms": 0.729, "formation_energy_eV_per_atom": -0.411, "structure_is_by_analogy": true}, {"formula": "Rh2Zn11", "space_group": "I-43m", "share_of_atoms": 0.271, "formation_energy_eV_per_atom": -0.275, "structure_is_from": "the Materials Project"}], "energy_above_that_mixture_meV_per_atom": -11}, "structure": {"cell": {"a": 3.735, "c": 15.408}, "sites": [["Rh", "4e", 0, 0, 0.121], ["Zn", "4c", 0, 0.5, 0], ["Zn", "4d", 0, 0.5, 0.25], ["Zn", "4e", 0, 0, 0.3727]], "relaxed_in": "r²SCAN", "before_relaxation": {"source": "a calculated one from the Alexandria database", "space_group": "I4/mmm", "cell": {"a": 3.78, "c": 15.646}, "sites": [["Rh", "4e", 0, 0, 0.1214], ["Zn", "4c", 0, 0.5, 0], ["Zn", "4d", 0, 0.5, 0.25], ["Zn", "4e", 0, 0, 0.3734]]}}, "notes_on_the_results": {"notes": ["Another structure of this formula, one from the Materials Project in space group I4/mmm too but with its atoms arranged differently, lies 22 meV per atom above the crystal.", "The relaxed crystal is itself among the listed phases, one from Alexandria.", "No lower state came from starting with parallel or opposed spins."]}, "run_times": {"relaxation_and_ground_state": ["The learned potential PET-MAD, first guess at the structure, which DFT may not use (8 atoms): 15 s on 4 vCPUs (AMD EPYC).", "r²SCAN single point, 10 runs: from 6 s (8 atoms, 392 k-points, light settings) to 17 s (16 atoms, 196 k-points, spin-polarised, light settings) on 4 vCPUs (AMD EPYC), summing to 1.8 min.", "r²SCAN single point, 2 runs (16 atoms, 200 k-points, spin-polarised, light settings): 4 to 8 s each on 16 vCPUs (AMD EPYC).", "r²SCAN relaxation (8 atoms, 400 k-points, 6 steps): 14 s on 4 vCPUs (AMD EPYC).", "r²SCAN single point with band energies (8 atoms, 512 k-points, bands at 184 k-points): 18 s on 4 vCPUs (AMD EPYC).", "Together these used 14 vCPU-minutes."]}}